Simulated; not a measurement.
{"formula": "La2CuAu3Ga4", "space_group": "P-4m2", "property": "orbital make-up of the electronic states", "method": {"name": "r²SCAN, with Löwdin's projections of the states", "program": "our DFT code", "known_error": "In our tests on 61 crystals, our DFT code and VASP agreed within 0.05 eV on a centre and 1 point on a share nine times in ten, but another choice of orbitals often changes a share by 10 to 60% of itself, and typically moves a centre by 0.1 eV, or by 0.3 for an early metal's d and 0.7 for a metal's p."}, "notes": ["Our DFT code projects the states on free atoms' orbitals, made orthogonal by Löwdin's method, and our own script averages over energy, so counts and shares are approximate.", "A shell's centre is the mean energy of the middle 80% of its filled states, over all its element's atoms, and its marks are the means around their 10% and 90% points. Its count includes its share of the bonds, so a formally empty shell has one too.", "Energies are from the Fermi level, and states are counted down to −12 eV, or −17 for La 5d, Ga 4s and Ga 4p. A shell may have gaps between its marks, so its centre is a mean and needn't be a level. Weight in a distant band can pull a mark far out, and the centre too.", "Densities of states are of both spins, and are converged to about 5%, except beside narrow peaks and in dips. Those at the Fermi level are averaged over about 0.1 eV, so beside a steep edge they take in its tail.", "The rest of the states lies in shells that aren't named, such as most elements' outer s, or in no orbital, as between the atoms. Most metals' empty p shells aren't projected on, so their neighbours' counts and shares take in part of that weight.", "The d shell of La is wide enough to take in part of the neighbours' states, so its weight in the filled states and at the Fermi level can be too high.", "The f shell of La is empty in the free atom, so its count is mixed in from other states, and its weight in the filled states and at the Fermi level depends much on the projection.", "These states are calculated without spin–orbit coupling, which would split Au 5d."], "values": {"filled_shells": {"La 5d": {"electrons_per_atom": 2.1, "centre_eV": -2.42, "lower_mark_eV": -7.0, "upper_mark_eV": -0.2}, "La 4f": {"electrons_per_atom": 0.2, "centre_eV": -1.88, "lower_mark_eV": -5.6, "upper_mark_eV": -0.2}, "Cu 3d": {"electrons_per_atom": 9.7, "centre_eV": -2.93, "lower_mark_eV": -3.5, "upper_mark_eV": -2.3}, "Au 5d": {"electrons_per_atom": 9.5, "centre_eV": -5.27, "lower_mark_eV": -6.3, "upper_mark_eV": -3.9}, "Ga 4s": {"electrons_per_atom": 1.3, "centre_eV": -6.49, "lower_mark_eV": -9.0, "upper_mark_eV": -1.8}, "Ga 4p": {"electrons_per_atom": 2.3, "centre_eV": -2.88, "lower_mark_eV": -6.7, "upper_mark_eV": -0.4}}, "states_at_the_fermi_level_per_eV_per_atom": 0.54, "mean_states_per_eV_per_atom_in_ranges_from_the_fermi_level": {"−1.5 to 0 eV": 0.53, "−0.3 to 0 eV": 0.51, "0 to 0.3 eV": 0.47, "0 to 1.5 eV": 0.38}, "shares_at_the_fermi_level_percent": {"Ga 4p": 39, "La 5d": 36, "Au 5d": 7, "La 4f": 4, "Ga 4s": 3, "Cu 3d": 3, "the rest": 8}, "states_at_the_fermi_level_per_eV_per_atom_of_its_element": {"La 5d": 0.97, "La 4f": 0.11, "Cu 3d": 0.16, "Au 5d": 0.12, "Ga 4s": 0.047, "Ga 4p": 0.53}}, "structure": {"cell": {"a": 4.397, "c": 10.496}, "sites": [["La", "2g", 0, 0.5, 0.2458], ["Cu", "1a", 0, 0, 0], ["Au", "1b", 0.5, 0.5, 0], ["Au", "2g", 0, 0.5, 0.6333], ["Ga", "1c", 0.5, 0.5, 0.5], ["Ga", "1d", 0, 0, 0.5], ["Ga", "2g", 0, 0.5, 0.8762]], "relaxed_in": "r²SCAN", "starting_structure": "a calculated one from the Alexandria database"}, "ground_state": {"method": "r²SCAN", "program": "our DFT code", "energy_above_hull_meV_per_atom": 13, "magnetic_order": "none"}, "notes_on_the_results": {"notes": ["Within 1.5 eV of the Fermi level the density of states, per eV and atom and averaged over about 0.1 eV, is highest (0.65) at −0.55 eV. It stays above half of that from −2.12 to +1.13 eV, which reaches beyond those 1.5 eV. Within 1.5 eV of the Fermi level it is lowest (0.30) at +1.30 eV."]}, "run_times": {"this_property": ["Our DFT code, r²SCAN single point with density of states (10 atoms, 256 k-points, 1,575-point k-mesh for the density of states): 34 s on 16 vCPUs (AMD EPYC)."]}}